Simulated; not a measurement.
{"fragment": "CH3CH(CH2)NCHCNC(CH2)CH3", "formula": "C8H12N2", "face": "δ-Ni₂Si(100)", "about": "Part of a network of reactions for the thermal atomic layer deposition of Ni2Si on itself. The slab was cut from the crystal at rev-vdW-DF2's lattice (a = 5.016, b = 3.715, c = 7.040 Å), and is 6.9 Å thick, with its lowest 44% of atoms held and Ni outermost. In rev-vdW-DF2 it had the lowest surface energy, by only 1 to 3%, of 57 endings of 9 low-index faces that aren't polar, each in its smallest cell, at chemical potentials midway between those of the film's equilibria with its two neighbouring solids. In rev-vdW-DF2's tests of this slab with Cl, CO and an adatom, a finer k-mesh than the energies' moved an energy of adsorption by up to 0.007 eV (0.5%), a wider cell (where the site was the same) by 0.009 eV (0.7%), and more held layers by 0.07 eV (5.0%), where the percentages are of those energies' mean size. The film is taken to be this form of the crystal, though it may grow in another, or be amorphous.", "method": "Plane-wave PAW DFT. rev-vdW-DF2 made the structures and vibrations, from starts that learned potentials proposed, and r²SCAN+rVV10, optB88-vdW and RPBE are single points on those structures. optB88-vdW is close kin to rev-vdW-DF2, so their agreement shows little, and RPBE has no dispersion, so it binds large fragments too weakly. A star marks what is adsorbed. Each fragment is alone in its cell on a clean face, where a film that grows is crowded and rough. Energies are electronic, with no zero-point energy unless they say so. The slab is Ni72Si36, with its lowest 48 atoms held, in a cell of 1.57 nm² by 25 Å, with a dipole correction. Its k-mesh is 2×2 shifted for structures and 2×2 shifted for energies, which are extrapolated from a Gaussian smearing of 0.2 eV. Each energy had a search for lower electronic states. rev-vdW-DF2's also tested for a magnet, and the other methods have spin only where it found one. Free molecules and solids were relaxed in rev-vdW-DF2 too, in cells and meshes of their own, and each method has one cutoff for them and the slab. Atoms count as bonded within 1.22 times the sum of their covalent radii plus 0.1 Å, and hollows of different stacking aren't told apart. Wavenumbers are with the slab held still, so by the reduced mass the stretch of a bond to one of its atoms is too low, by up to about half where that atom is much the lighter.", "search": "The learned potential PET-MAD relaxed 112 starts, which were made by docking it at random sites. It then tried 96 changes to the lowest. Another learned potential relaxed 144 more starts. DFT relaxed 4 of the proposed structures.", "known_errors": ["Against 9 binding energies of H, O and small molecules on Ru, Rh and Ir, derived from measurements, the mean absolute error was 0.33 eV (29% of the mean size) in rev-vdW-DF2, 0.49 (43%) in r²SCAN+rVV10, 0.33 (29%) in optB88-vdW and 0.29 (25%) in RPBE. In rev-vdW-DF2, all of them were too strong. RPBE's error is mostly that of NH₃ and two alkanes, which it binds too weakly or not at all. In rev-vdW-DF2, 7 differences between them of over 0.2 eV (0.61 on average) were 25% off, and 100% had the right sign. So rev-vdW-DF2 missed our pass mark (0.2 eV and 25%, with differences under 50% off and 85% right in sign). Trends between faces are barely tested. No measured case had a halogen, a precursor or a large ligand, or was on Mo or a compound.", "A random 75 early fragments were searched again, about three times as hard and from another seed. In rev-vdW-DF2 that found a state over 0.1 eV lower (3% of a mean formation energy) in 6 of them, by at most 0.8 eV. The larger ones among them had had about 50 to 65 starts on PET-MAD, where later ones have 112."], "first_starts_that_became_something_else_on_PET-MAD": {"cyclo[CH(CH3)CH2N(CHCNC(CH2)(CH3))]*": 7, "cyclo[C(NC(CH2)(CH3))CH2CH(CH3)NCH]*": 3, "cyclo[C(CH3)CH2C(CHNCH(CH2)(CH3))N]*": 1, "cyclo[C(CH3)CH2CH2CH(CH3)NCHCN]*": 1, "others": 1}, "formation_energy_eV": {"reaction": "8 CH4(g) + 2 NH3(g) → CH3CH(CH2)NCHCNC(CH2)CH3* + 13 H2(g)", "rev-vdW-DF2": 7.81, "r²SCAN+rVV10": 8.75, "optB88-vdW": 7.75, "RPBE": 11.33, "range": "3.58 eV, 40% of their mean size (1.00 eV without RPBE)", "signs": "agree"}, "in_rev-vdW-DF2": {"bonded": "C to 1 Ni (×4); N to 1 Ni; N to 1 Si", "bonds_to_the_slab_Å": {"C1–Ni(s)": [2.07], "C4–Ni(s)": [2.32], "N9–Ni(s)": [1.92], "C10–Ni(s)": [1.93], "N13–Si(s)": [1.85], "C16–Ni(s)": [1.96]}, "own_bonds_Å": {"C1–C4": 1.41, "C4–C5": 1.5, "C4–N9": 1.38, "N9–C10": 1.36, "C10–C11": 1.39, "C11–N13": 1.35, "N13–C14": 1.48, "C14–C16": 1.52, "C14–C19": 1.53}, "bader_charge_e": -1.19, "bader_charges_e": {"C1": -0.15, "C4": 0.36, "C5": 0.03, "N9": -1.12, "C10": 0.23, "C11": 0.46, "N13": -1.35, "C14": 0.34, "C16": -0.17, "C19": 0.02}, "work_function_eV": {"clean": 4.96, "with_it": 4.28}, "d_band_centre_of_the_bonded_atoms_when_clean_eV": -1.42, "largest_move_of_a_slab_atom_Å": 0.57, "poses_and_their_eV_above_it_on_the_structures_mesh": [["C to 1 Ni (×4); N to 1 Ni; N to 1 Si", 0.0], ["C to 1 Ni (×2); N to 1 Ni; C to 1 Ni and 1 Si", 0.11], ["C to 1 Si; C to 1 Ni (×2); N to 1 Ni; C to 2 Ni; N to 1 Ni and 1 Si; C to 1 Ni and 1 Si; H to 1 Ni", 0.38], ["C to 1 Ni (×3); N to 1 Ni (×2); C to 1 Si", 0.42]], "structure_Å": "C1 0.00 0.00 1.98; H2 0.59 0.92 1.90; H3 -0.91 0.08 2.57; C4 0.65 -1.25 1.94; C5 0.02 -2.47 2.56; H6 0.23 -3.38 1.97; H7 0.46 -2.63 3.56; H8 -1.06 -2.35 2.67; N9 1.94 -1.43 1.48; C10 2.80 -0.44 1.10; C11 3.27 0.59 1.90; H12 2.96 0.66 2.95; N13 4.20 1.48 1.47; C14 4.66 2.52 2.42; H15 4.81 2.00 3.39; C16 6.01 3.07 1.96; H17 6.82 2.36 2.19; H18 6.22 4.03 2.44; C19 3.62 3.61 2.66; H20 3.91 4.23 3.52; H21 2.62 3.19 2.84; H22 3.55 4.28 1.77; Ni(s) -0.60 -0.61 0.10; Ni(s) 2.37 -2.64 0.05; Ni(s) 3.65 -0.56 -0.63; Si(s) 4.78 1.52 -0.28; Ni(s) 6.14 3.40 0.03"}, "run_times": ["a search for a fragment's poses with the learned potential PET-MAD (130 atoms): 1,798 s on 16 vCPUs (Intel Xeon).", "relaxations with a learned potential, and not DFT (130 atoms): 13 s on one shared H100.", "rev-vdW-DF2 relaxation of a slab, 5 runs (108 to 130 atoms): 70 to 1,109 s each on 16 vCPUs (AMD EPYC, Intel Xeon).", "rev-vdW-DF2 single point on a slab, with a search for lower electronic states, 3 runs (108 to 130 atoms): 65 to 739 s each on 16 vCPUs (AMD EPYC).", "r²SCAN+rVV10 single point on a slab, with a search for lower electronic states, 2 runs (108 to 130 atoms): 272 to 654 s each on 16 vCPUs (AMD EPYC, Intel Xeon).", "optB88-vdW single point on a slab, with a search for lower electronic states, 2 runs (108 to 130 atoms): 76 to 143 s each on 16 vCPUs (AMD EPYC, Intel Xeon).", "RPBE single point on a slab, with a search for lower electronic states, 2 runs (108 to 130 atoms): 70 to 79 s each on 16 vCPUs (AMD EPYC).", "rev-vdW-DF2 force constants of an adsorbate by finite differences in the DFT code, 4 runs (130 atoms): 862 to 1,902 s each on 16 vCPUs (AMD EPYC, Intel Xeon)."]}